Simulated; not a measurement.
{"formula": "Sr2P2S6", "space_group": "P2_1/c", "property": "pair of antisites", "of": {"defect": "P and S on each other's sites", "charge": 0}, "method": {"name": "r²SCAN supercell, relaxed in a fixed cell", "program": "dft", "known_error": "It wasn't checked against measurement; in our tests larger cells changed it by up to 0.52 eV, and may change it by more where the two atoms aren't neighbours or leave their sites."}, "notes": ["Two nearby atoms of unlike elements, from among P and S, were exchanged in a supercell of 60 atoms that repeats every 10.2 Å, and all atoms were relaxed in the fixed cell.", "Only the neutral defect was calculated, though in a crystal with a gap a charged one may cost less.", "An element's sites are numbered in the order in which the structure lists them.", "The remaining notes are on the crystal's structure and ground state.", "The gap in r²SCAN is typically 20 to 30% too narrow, by our tests."], "structure": {"cell": {"a": 6.717, "b": 7.632, "c": 11.436, "beta": 124.27}, "sites": [["Sr", "4e", 0.2092, 0.1132, 0.2493], ["P", "4e", 0.1285, 0.6071, 0.0655], ["S", "4e", 0.0894, 0.2025, 0.9415], ["S", "4e", 0.2794, 0.688, 0.9633], ["S", "4e", 0.3602, 0.5037, 0.2589]], "relaxed_in": "r²SCAN", "starting_structure": "a calculated one from the Materials Project"}, "values": {"energy_to_exchange_two_nearby_atoms_eV": 4.05}, "ground_state": {"method": "r²SCAN", "program": "dft", "energy_above_hull_meV_per_atom": 0, "magnetic_order": "none"}, "notes_on_the_results": {"notes": ["The cheapest pair is P–S2 (2.03 Å), whose exchange takes 4.05 eV.", "The mean distance to the atoms that were nearest to each site goes from 2.08 to 2.11 Å with S on P's site (2 P and 2 S, which end at 2.00 to 2.32 Å) and from 2.03 to 2.00 Å with P on S2's site (1 S).", "The crystal's gap in r²SCAN is 3.55 eV, and the swap leaves 4.0 electrons in it, about 0.4 eV above the valence band, and 2.0 empty states in it, about 2.9 eV above the valence band, and 2.0 empty states in it, about 3.2 eV above the valence band.", "A learned potential (PET-OMat) gave DFT its first guesses, and found no other low minimum by pushing the atoms around this pair, leaving aside any in which it goes back. Also relaxed: P–S3 (2.02 Å), 0.01 eV higher; P–S1 (2.03 Å), 0.04 eV higher. The relaxation kept any symmetry that the pair has, which may be all that stops its atoms from going back."]}, "run_times": {"this_property": ["The learned potential PET-OMat, relaxations of a supercell with an antisite pair (60 atoms, 3 defect positions): 31 s on 16 vCPUs (AMD EPYC).", "r²SCAN relaxation in a fixed cell, 4 runs (60 atoms, 6 k-points): from 17 s (4 steps) to 29 s (7 steps) on 16 vCPUs (AMD EPYC), summing to 99 s.", "r²SCAN single point, 9 runs (60 atoms): from 27 s (6 k-points, spin-polarised) to 37 s (18 k-points) on 16 vCPUs (AMD EPYC), summing to 4.8 min.", "r²SCAN single point, 2 runs (20 atoms): 10 s (18 k-points) and 27 s (54 k-points) on 4 vCPUs (AMD EPYC).", "Together these used 1.9 vCPU-hours.", "Its runs, timed or not, include those on the perfect crystal."]}}